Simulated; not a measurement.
{"formula": "AlPO4", "space_group": "C222_1", "property": "phonon spectrum", "method": {"name": "harmonic phonons by finite displacements in r²SCAN", "program": "The DFT code for the forces and phonopy 4.13 for the dynamical matrices, with our own scripts for the force constants, their interpolation and the sums", "known_error": "In our tests of r²SCAN on insulators without moments, the highest optical frequency at Γ, without any longitudinal shift, was typically 1.3% from the measured one (91 crystals) and the entropy at 298 K 1.2% (62), with nine in ten within about 6 and 4%, but one soft polar mode was 30% too low. Those tests had phonopy's usual interpolation, and not this one, which hasn't been tested against measurement. It's least sure for the softest sound waves, which it can make too stiff or too soft, and so for the displacements, above all in layers, chains or molecules."}, "notes": ["The force constants are from frozen waves at 6 distinct wavevectors, on a superlattice that is at least 10 Å across.", "The LO–TO splitting is from Born charges and ε∞ found by perturbation theory with r²SCAN.", "The optical frequencies at Γ are without the shift of the longitudinal modes.", "The sums over the modes are given whether or not the crystal survives to each temperature, and leave out anharmonicity and thermal expansion.", "An instability between the calculated wavevectors could be missed, as could a weak one to a uniform strain.", "The Debye temperature is that of a Debye spectrum with the same mean frequency, and can lie far from the usual one, which rests on the sound waves.", "Wavevectors q are in the reciprocal axes of the conventional cell.", "The remaining notes are on the crystal's structure and ground state.", "The gap in r²SCAN is typically 20 to 30% too narrow, by our tests."], "caution": "The crystal's structure or ground state is in some doubt; see the notes after the results.", "structure": {"cell": {"a": 7.096, "b": 7.111, "c": 6.996}, "sites": [["Al", "4a", 0.1974, 0, 0], ["P", "4b", 0, 0.3043, 0.25], ["O", "8c", 0.0541, 0.1828, 0.0784], ["O", "8c", 0.1662, 0.4286, 0.3067]], "relaxed_in": "r²SCAN", "starting_structure": "a calculated one from the Materials Project"}, "values": {"has_imaginary_modes": false, "highest_frequency_cm-1": 1259, "optical_frequencies_at_gamma_cm-1": [47, 107, 128, 148, 186, 188, 230, 277, 351, 353, 374, 378, 387, 398, 443, 482, 488, 491, 560, 617, 711, 715, 717, 728, 740, 1106, 1109, 1111, 1112, 1112, 1120, 1143, 1227], "highest_longitudinal_frequency_at_gamma_cm-1": 1259, "frequencies_at_zone_boundary_cm-1": {"q = (1/2, 1/2, 1/2)": [36, 36, 41, 41, 142, 142, 204, 204, 238, 238, 285, 285, 359, 359, 407, 407, 439, 439, 464, 464, 501, 501, 688, 688, 722, 722, 739, 739, 1108, 1108, 1111, 1111, 1139, 1139, 1224, 1224], "q = (1, 0, 0)": [37, 41, 45, 62, 179, 202, 229, 235, 241, 246, 254, 292, 339, 382, 386, 391, 426, 437, 442, 451, 560, 569, 626, 641, 724, 742, 747, 757, 1109, 1111, 1120, 1120, 1143, 1145, 1221, 1229], "q = (1/2, 1/2, 0)": [65, 67, 117, 124, 134, 145, 177, 182, 216, 229, 254, 304, 366, 368, 390, 407, 438, 442, 465, 475, 501, 538, 665, 673, 719, 724, 738, 753, 1107, 1110, 1113, 1118, 1136, 1140, 1206, 1243], "q = (0, 0, 1/2)": [77, 77, 84, 84, 132, 132, 133, 133, 195, 195, 316, 316, 367, 367, 376, 376, 427, 427, 487, 487, 536, 536, 678, 678, 713, 713, 745, 745, 1107, 1107, 1112, 1112, 1132, 1132, 1232, 1232], "q = (1, 0, 1/2)": [101, 101, 125, 125, 155, 155, 181, 181, 261, 261, 272, 272, 373, 373, 387, 387, 434, 434, 448, 448, 554, 554, 620, 620, 738, 738, 761, 761, 1114, 1114, 1121, 1121, 1143, 1143, 1220, 1220]}, "dispersion_cm-1": {"(ζ, 0, 0)": {"ζ = 0": [0, 0, 0, 47, 107, 130, 147, 186, 188, 230, 277, 351, 353, 374, 378, 387, 398, 482, 488, 491, 512, 560, 626, 711, 715, 717, 728, 746, 1106, 1109, 1112, 1112, 1120, 1143, 1208, 1259], "ζ = 1/2*": [41, 57, 104, 127, 137, 169, 171, 180, 197, 221, 259, 325, 358, 375, 384, 404, 416, 457, 466, 476, 537, 548, 610, 688, 715, 731, 747, 747, 1106, 1112, 1115, 1122, 1134, 1142, 1206, 1243], "ζ = 1": [37, 41, 45, 62, 179, 202, 229, 235, 241, 246, 254, 292, 339, 382, 386, 391, 426, 437, 442, 451, 560, 569, 626, 641, 724, 742, 747, 757, 1109, 1111, 1120, 1120, 1143, 1145, 1221, 1229]}, "(0, ζ, 0)": {"ζ = 0": [0, 0, 0, 47, 107, 128, 148, 186, 188, 230, 277, 351, 353, 378, 387, 393, 398, 443, 482, 488, 535, 579, 617, 711, 715, 720, 728, 740, 1106, 1109, 1111, 1112, 1120, 1142, 1227, 1244], "ζ = 1/2*": [42, 55, 108, 115, 152, 160, 166, 185, 191, 233, 288, 295, 342, 362, 386, 429, 435, 443, 464, 471, 520, 572, 616, 675, 715, 731, 740, 758, 1110, 1110, 1117, 1120, 1132, 1141, 1217, 1234], "ζ = 1": [37, 41, 45, 62, 179, 202, 229, 235, 241, 246, 254, 292, 339, 382, 386, 391, 426, 437, 442, 451, 560, 569, 626, 641, 724, 742, 747, 757, 1109, 1111, 1120, 1120, 1143, 1145, 1221, 1229]}, "(0, 0, ζ)": {"ζ = 0": [0, 0, 0, 47, 108, 128, 147, 186, 188, 239, 277, 351, 353, 374, 378, 387, 399, 443, 482, 491, 531, 560, 617, 715, 717, 718, 740, 747, 1106, 1110, 1111, 1112, 1120, 1143, 1227, 1239], "ζ = 1/4*": [46, 51, 58, 77, 105, 120, 163, 171, 172, 224, 290, 341, 357, 373, 375, 382, 411, 439, 484, 490, 532, 548, 640, 708, 715, 715, 742, 747, 1106, 1109, 1110, 1112, 1123, 1140, 1228, 1237], "ζ = 1/2": [77, 77, 84, 84, 132, 132, 133, 133, 195, 195, 316, 316, 367, 367, 376, 376, 427, 427, 487, 487, 536, 536, 678, 678, 713, 713, 745, 745, 1107, 1107, 1112, 1112, 1132, 1132, 1232, 1232]}}, "density_of_states": {"bin_width_cm-1": 100, "percent_of_modes": [9, 13, 10, 11, 13, 5, 5, 11, 0, 0, 0, 17, 6]}, "mean_frequency_cm-1": 550, "mean_frequency_by_element_cm-1": {"Al": 488, "P": 669, "O": 536}, "debye_temperature_of_the_mean_frequency_K": 1056, "widest_gap_cm-1": 341, "branch_groups": [{"branches": 22, "range_cm-1": [0, 579], "kinetic_energy_percent": {"O": 72, "Al": 18, "P": 10}}, {"branches": 6, "range_cm-1": [610, 765], "kinetic_energy_percent": {"O": 38, "Al": 32, "P": 30}}, {"branches": 6, "range_cm-1": [1106, 1145], "kinetic_energy_percent": {"O": 76, "P": 21}}, {"branches": 2, "range_cm-1": [1206, 1259], "kinetic_energy_percent": {"O": 68, "P": 32}}], "zero_point_energy_meV_per_atom": 102.3, "vibrational_free_energy_meV_per_atom": {"50 K": 102, "100 K": 101, "200 K": 93, "298 K": 80, "600 K": 11, "1000 K": -131}, "vibrational_entropy_J_per_K_mol_atoms": {"50 K": 1.5, "100 K": 4.4, "200 K": 10.2, "298 K": 15.4, "600 K": 28.1, "1000 K": 39.4}, "isochoric_heat_capacity_J_per_K_mol_atoms": {"50 K": 2.6, "100 K": 5.9, "200 K": 11.3, "298 K": 15.0, "600 K": 20.8, "1000 K": 23.2}, "isochoric_specific_heat_at_298_K_J_per_g_K": 0.738, "mean_on_site_force_constant_N_per_m": {"Al": 475, "P": 1099, "O": 414}, "rms_displacement_along_one_axis_at_298_K_Å": {"Al": 0.098, "P": 0.095, "O": 0.136}, "rms_displacement_along_one_axis_at_0_K_Å": {"Al": 0.048, "P": 0.044, "O": 0.066}, "rms_displacement_by_axis_at_298_K_Å": {"Al": {"a": 0.097, "b": 0.098, "c": 0.099}, "P": {"a": 0.096, "b": 0.091, "c": 0.097}, "O": {"a": 0.14, "b": 0.14, "c": 0.127}}}, "measured": ["Measured on AlPO4 (α-quartz type, P3121): Debye temperature 492.5 K (298 K, from elastic constants, ultrasonic pulse).", "Measured on AlPO4 (berlinite, P3121): heat capacity 15.5 J/(K·mol of atoms) (single crystal, 298 K).", "Measured on AlPO4 (berlinite, P3121): heat capacity 93.18 J/(mol K) (298.15 K).", "Measured on AlPO4 (berlinite (α)): heat capacity 93.18 J/(mol K).", "Measured on AlPO4 (phase not stated): standard entropy 91 J/(mol K), or 15.2 J/(K·mol of atoms) (298 K).", "Measured on AlPO4 (P3221): standard entropy 90.78 J/(mol K) (298.15 K, low-temperature calorimetry).", "Measured on AlPO4 (berlinite, P3121): standard entropy 90.79 J/(mol K), or 15.13 J/(K·mol of atoms) (single crystal, 298 K)."], "ground_state": {"method": "r²SCAN", "program": "dft", "energy_above_hull_meV_per_atom": 8, "magnetic_order": "none"}, "notes_on_the_results": {"notes": ["For the interpolation, each force constant, apart from the dipoles' part, which is summed by Ewald's method, is shared among its pair's periodic images, with weights that fall as the seventh power of their distance, and the shares are then adjusted to meet Born and Huang's conditions of rotational invariance and zero stress. That leaves the modes at the superlattice's own wavevectors as they were calculated.", "The zone's boundary is listed only where a wave doubles the cell. The softest mode there has 68% of its kinetic energy on O, 19% on P and 13% on Al. O moves furthest.", "The dispersion's lines are in the reciprocal axes of the conventional cell, and run from Γ up to the wave that doubles the primitive cell. A point with * is interpolated, which is least sure for the lowest branches, and can make a real mode imaginary, or an imaginary one real. At ζ = 0 the longitudinal modes have their shift for that direction.", "The remaining notes are on the crystal's structure and ground state.", "The crystal lies 8 meV per atom above another structure of this formula, a measured one (COD 9010367) in space group P3_121."]}, "run_times": {"this_property": ["r²SCAN single point, 85 runs: from 12 s (12 atoms, 64 k-points) to 27 s (24 atoms, 32 k-points) on 4 vCPUs (AMD EPYC), summing to 29 min.", "r²SCAN DFPT permittivity and Born charges with their ground state (12 atoms, 72 k-points, further k-points of its own for the field's response): 10 s on 16 vCPUs (AMD EPYC).", "phonopy, phonon spectrum and thermal properties from given force constants (12 atoms): 4 s on 4 vCPUs (AMD EPYC).", "phonopy, phonon spectrum and thermal properties from given force constants (12 atoms): 12 s on 1 vCPU (Intel Xeon).", "phonopy, phonon density of states from given force constants (12 atoms): 4 s on 1 vCPU (Intel Xeon).", "phonopy, phonon dispersion from given force constants (12 atoms): 1 s on 1 vCPU (Intel Xeon).", "Together these used 2.0 vCPU-hours."]}}